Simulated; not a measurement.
{"series": "Mean threshold displacement energies of Ga", "what_changes": "the crystal", "about": "These values are gathered from the members' own records, and the series may have further members that aren't given here. A pair of members is compared in the methods that have both. The methods disagree on it if two put it in opposite orders, each by more than any stated margin, and it's otherwise too close to tell if one is within that margin. Signs are counted likewise. A percentage is null where the mean size is within the margin. Agreement between methods doesn't show that they're right.", "quantities": [{"quantity": "the mean over random directions of the threshold for any lasting damage, in eV", "methods_and_checks": ["Molecular dynamics in r²SCAN, in VASP, from rest, in cells of about 140 to 200 atoms. The damage may be among any of the crystal's elements, and not only the struck one. In tetrahedral semiconductors this method passed its check against measurements. It sets r²SCAN's least threshold for a vacancy and an interstitial, over 10 to 16 directions, against one study's least threshold for each atom, as measured by irradiation with electrons: Si in Si, 10.4 against 12.9 eV (−19%, Loferski and Rappaport, Phys. Rev. 111, 432 (1958)); Ge in Ge, 9.52 against 14.5 eV (−34%, Loferski and Rappaport, Phys. Rev. 111, 432 (1958)); C in diamond, 31.1 against 35 eV (−11%, Phys. Rev. B 14, 3690 (1976)); C in SiC (3C), 18 against 21 eV (−14%, Limoge, C. R. Physique 9, 370 (2008)); As in GaAs, 10.4 against 10 eV (+4%, Barry et al., IEEE Trans. Nucl. Sci. 37, 1726 (1990)); P in InP, 10.4 against 8 eV (+30%, Massarani and Bourgoin, Phys. Rev. B 34, 2470 (1986)); Ga in GaN, 23.7 against 19 eV (+25%, IEEE Trans. Nucl. Sci. (2002)). The median error is 19%, against a pass mark of 25%. Of the 13 pairs whose measured values differ by a factor of 1.5 or more, 11 are in the right order, against a mark of 80%, and the error in their log ratios is 32% of those ratios' size, against a mark of 50%. Our rule for an empty site was changed after InP's first results had been seen. That is 7 of the 14 atoms that were planned, and the rest were left out for their cost and their little use in chips. Indium in InP wasn't among them, as its two measurements disagree (3 to 4 eV, and 6.7), but our 10.4 eV is at least 55% over both, and with 6.7 the pairs' order would just miss its mark. Our damage may be among any element and has to last only a picosecond or less, whereas a measurement is put down to one element, and sees only defects that last far longer."], "members": [{"member": "Ga, bonded to 4 As, in InGaAs2 (CuAu-ordered zinc blende structure)", "note": "It's the mean of only 6 directions, with a standard error of 20%. In 1 of its 6 directions, the kick empties a site of another element, and none of Ga.", "r²SCAN": 16.5}, {"member": "Ga, bonded to 4 N, in GaN (wurtzite structure)", "note": "It's the mean of only 6 directions, with a standard error of 12%.", "r²SCAN": 38.7}, {"member": "Ga, bonded to 4 P, in GaP (zinc blende structure)", "note": "It's the mean of only 6 directions, with a standard error of 20%. In 1 of its 6 directions, the kick empties a site of another element, and none of Ga.", "r²SCAN": 18.8}, {"member": "Ga, bonded to 4 Sb, in GaSb (zinc blende structure)", "note": "It's the mean of only 6 directions, with a standard error of 23%.", "r²SCAN": 11.9}]}, {"quantity": "the mean over random directions of the threshold for a vacancy and an interstitial, in eV", "methods_and_checks": ["Molecular dynamics in r²SCAN, in VASP, from rest, in cells of about 140 to 200 atoms. The damage may be among any of the crystal's elements, and not only the struck one. In tetrahedral semiconductors this method passed its check against measurements. It sets r²SCAN's least threshold for a vacancy and an interstitial, over 10 to 16 directions, against one study's least threshold for each atom, as measured by irradiation with electrons: Si in Si, 10.4 against 12.9 eV (−19%, Loferski and Rappaport, Phys. Rev. 111, 432 (1958)); Ge in Ge, 9.52 against 14.5 eV (−34%, Loferski and Rappaport, Phys. Rev. 111, 432 (1958)); C in diamond, 31.1 against 35 eV (−11%, Phys. Rev. B 14, 3690 (1976)); C in SiC (3C), 18 against 21 eV (−14%, Limoge, C. R. Physique 9, 370 (2008)); As in GaAs, 10.4 against 10 eV (+4%, Barry et al., IEEE Trans. Nucl. Sci. 37, 1726 (1990)); P in InP, 10.4 against 8 eV (+30%, Massarani and Bourgoin, Phys. Rev. B 34, 2470 (1986)); Ga in GaN, 23.7 against 19 eV (+25%, IEEE Trans. Nucl. Sci. (2002)). The median error is 19%, against a pass mark of 25%. Of the 13 pairs whose measured values differ by a factor of 1.5 or more, 11 are in the right order, against a mark of 80%, and the error in their log ratios is 32% of those ratios' size, against a mark of 50%. Our rule for an empty site was changed after InP's first results had been seen. That is 7 of the 14 atoms that were planned, and the rest were left out for their cost and their little use in chips. Indium in InP wasn't among them, as its two measurements disagree (3 to 4 eV, and 6.7), but our 10.4 eV is at least 55% over both, and with 6.7 the pairs' order would just miss its mark. Our damage may be among any element and has to last only a picosecond or less, whereas a measurement is put down to one element, and sees only defects that last far longer."], "members": [{"member": "Ga, bonded to 4 As, in InGaAs2 (CuAu-ordered zinc blende structure)", "note": "It's the mean of only 6 directions, with a standard error of 17%. In 2 of its 6 directions, the kick empties a site of another element, and none of Ga.", "r²SCAN": 18.5}, {"member": "Ga, bonded to 4 N, in GaN (wurtzite structure)", "note": "It's the mean of only 6 directions, with a standard error of 12%.", "r²SCAN": 38.7}, {"member": "Ga, bonded to 4 P, in GaP (zinc blende structure)", "note": "It's the mean of only 6 directions, with a standard error of 20%. In 2 of its 6 directions, the kick empties a site of another element, and none of Ga.", "r²SCAN": 19.1}, {"member": "Ga, bonded to 4 Sb, in GaSb (zinc blende structure)", "note": "It's the mean of only 6 directions, with a standard error of 25%. In 1 of its 6 directions, the kick empties a site of another element, and none of Ga.", "r²SCAN": 12.2}]}]}